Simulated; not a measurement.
{"formula": "BeS", "space_group": "F-43m", "property": "relaxed structure and ground state", "method": {"name": "PBEsol", "program": "dft", "in_general": "The crystal is relaxed with density functional theory in a plane-wave PAW code, using PBEsol, a GGA functional, with spin. DFT starts from a learned potential's guess (PET-MAD or PET-OMat) where that lies near the starting structure, and from the starting structure too where the guess goes far. A few collinear magnetic orders are tried wherever a moment survives, and the relaxation keeps the starting symmetry unless such an order lowers it. All this is at 0 K, for perfectly ordered crystals, without zero-point energy, spin–orbit coupling, a Hubbard U or long-range dispersion forces."}, "values": {"volume_Å3_per_atom": 14.15, "density_g_per_cm3": 2.41, "formation_energy_eV_per_atom": -1.101, "band_gap_eV": 2.91, "least_direct_gap_eV": 5.52, "magnetic_order": "none"}, "structure": {"cell": {"a": 4.838}, "sites": [["Be", "4a", 0, 0, 0], ["S", "4c", 0.25, 0.25, 0.25]], "relaxed_in": "PBEsol", "starting_structure": "a measured one from the Crystallography Open Database", "before_relaxation": {"space_group": "F-43m", "cell": {"a": 4.85}, "sites": [["Be", "4a", 0, 0, 0], ["S", "4c", 0.25, 0.25, 0.25]]}}, "measured": ["Measured at an unlisted temperature: a = 4.850 Å (Wyckoff, Crystal Structures, volume 1, 1963; COD 9008836). That cell is probably in the old kX units, and so may be 0.2% too short. The relaxed volume is 0.7% smaller."], "notes_on_the_results": {"notes": ["Relaxed BeS: space group F-43m, 2 atoms in the primitive cell, 14.15 Å³ per atom, 2.41 g/cm³", "Neighbours: Be has 4 S at 2.09 Å [BeS₄ tetrahedron]. S has 4 Be at 2.09 Å. The shortest Be–Be distance is 3.42 Å.", "Formation energy: −1.101 eV per atom, from hcp Be (space group P6_3/mmc) and orthorhombic S₈ (space group Fddd).", "Magnetism: no moments survive from a start with parallel spins.", "Band gap (PBEsol): 2.91 eV, indirect, from Γ to X. The least direct gap is 5.52 eV, at a point near k = (0.12, 0.05, 0.01). Here k is in the reciprocal axes of the conventional cell."]}, "run_times": {"this_calculation": ["PBEsol single point, 2 runs (2 atoms): 1 s (7×7×7 k-mesh, spin-polarised) and 1 s (11×11×11 k-mesh) on 4 vCPUs (Intel Xeon).", "PBEsol relaxation (2 atoms, 7×7×7 k-mesh, 4 steps): 3 s on 4 vCPUs (Intel Xeon).", "PBEsol single point with band energies, 6 runs (2 atoms, 7×7×7 k-mesh): from 1 s (bands at 73 k-points) to 2 s (bands at 13 k-points) on 4 vCPUs (Intel Xeon), summing to 7 s.", "Together these used 48 vCPU-seconds."]}}